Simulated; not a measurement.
{"formula": "NiCr2S4", "space_group": "C2/m", "property": "lattice thermal conductivity", "of": {"temperature_K": 600}, "method": {"name": "the phonons' Boltzmann equation with three-phonon, four-phonon and isotope scattering but none by spins, and wave-like tunnelling between branches, on forces from r²SCAN", "program": "The DFT code, phono3py 4.13 and FourPhonon 1.3, with our own scripts for the force constants", "known_error": "In our test of r²SCAN near 300 K on 44 crystals that are bonded in three dimensions, it lay typically 13% above single crystals' measured values and 50% above polycrystals', and one in ten was off by a factor of 2. None of those was a metal or a magnet, or held hydrogen."}, "notes": ["The conductivity is a mean over directions, for the perfect lattice as it is at 0 K, whether or not that survives to this temperature.", "The force constants were fitted to the forces in 100 randomly displaced supercells, with Born charges found by perturbation theory with PBEsol+U, on the crystal as relaxed in that, with a U of 2.8 eV on Cr and 6.2 eV on Ni.", "The forces are those of the antiferromagnetic state that was calculated, at 0 K. Heat that the spins carry is left out, and so is their scattering of phonons. That scattering would lower the lattice's part, above all where the spins are disordered. In our test at 300 K, MnF₂, MnO and MnTe, and NiO and Fe₂O₃ with a U, came out at 0.7 to 1.4 times their measured conductivities, but Cr₂O₃ at 3.4 times.", "The strongest bonds set the cubic forces' share, which says little of a loosely held atom.", "The carriers' medians are weighted by the heat that each mode carries, and that of the free path needn't be the product of the other two. These medians follow whichever modes still carry the heat, so more scattering can raise them.", "Branches are counted from the lowest at each wavevector.", "The phonons' mesh has 1,530 wavevectors, and a listed mode's share of the heat is that of all its equivalent wavevectors together. The modes nearest Γ also stand for the longer waves that the mesh misses, so their shares, and those of the lowest frequencies, depend on the mesh.", "Tunnelling between branches is in the conductivity, and is left out of the shares of the heat and of the medians.", "The grains' walls are taken to scatter every phonon. The values by axis within one grain have the bulk crystal's tunnelling.", "An element's sites are numbered in the order in which the structure lists them.", "The heat capacity and the diffusivity too are the vibrations' alone.", "Wavevectors q are in the reciprocal axes of the conventional cell.", "The remaining notes are on the crystal's structure and ground state.", "A real form can lie above another if it is made at high pressure or temperature. DFT can also misrank two forms, as r²SCAN puts rutile above anatase, and hcp Co above bcc.", "A non-collinear magnetic order, of which none was calculated, may be lower.", "r²SCAN's large moments can open a gap in a chalcogenide or pnictide of Fe, Co or Ni that is really a metal, as FeSe is, though a real gap may also be over twice as wide.", "r²SCAN can choose the wrong magnetic order, or give one to a crystal that really has none."], "caution": "The crystal's structure or ground state is in some doubt; see the notes after the results.", "values": {"conductivity_W_per_m_K": 3.0, "conductivity_by_axis_W_per_m_K": {"a": 2.2, "b": 3.8, "c": 3.0}, "principal_conductivities_W_per_m_K": [2.2, 3.1, 3.8], "isotopically_pure_conductivity_W_per_m_K": 3.1, "conductivity_in_100_nm_grains_W_per_m_K": 2.5, "conductivity_by_axis_within_one_100_nm_grain_W_per_m_K": {"a": 1.7, "b": 3.1, "c": 2.4}, "frequency_below_which_heat_is_carried_in_100_nm_grains_cm-1": {"50%": 84, "90%": 189}, "percent_of_heat_by_the_lowest_three_branches_in_100_nm_grains": 76, "lattice_thermal_diffusivity_mm2_per_s": 1.2, "isochoric_heat_capacity_MJ_per_m3_K": 2.49, "heat_carriers": {"median_free_path_nm": 15, "median_speed_km_per_s": 3.3, "median_lifetime_ps": 4.0, "percent_of_heat_capacity_that_carries_half_the_heat": 1.0}, "frequency_below_which_heat_is_carried_cm-1": {"50%": 74, "90%": 178}, "percent_of_heat_by_frequency_cm-1": {"0 to 50": 29, "50 to 75": 21, "75 to 100": 19, "100 to 125": 10, "125 to 150": 5, "150 to 175": 5, "175 to 200": 4, "200 to 225": 2, "over 225": 4}, "percent_of_heat_by_branch": {"1": 24, "2": 30, "3": 27, "4": 2, "5": 3, "6": 3, "7 to 21": 12}, "modes_that_carry_the_most_heat": [{"branch": 3, "at": "q = (1/5, 0, 0)", "equivalent_wavevectors": 2, "frequency_cm-1": 34, "speed_km_per_s": 5.7, "lifetime_ps": 32, "percent_of_heat": 3.2}, {"branch": 3, "at": "q = (0, 1/17, 0)", "equivalent_wavevectors": 2, "frequency_cm-1": 36, "speed_km_per_s": 6.2, "lifetime_ps": 22, "percent_of_heat": 2.6}, {"branch": 1, "at": "q = (1/5, 1/17, 0)", "equivalent_wavevectors": 4, "frequency_cm-1": 29, "speed_km_per_s": 3.4, "lifetime_ps": 37, "percent_of_heat": 2.2}, {"branch": 3, "at": "q = (0, 1/17, 1/9)", "equivalent_wavevectors": 4, "frequency_cm-1": 58, "speed_km_per_s": 6.2, "lifetime_ps": 8.0, "percent_of_heat": 1.7}, {"branch": 3, "at": "q = (0, 0, 1/9)", "equivalent_wavevectors": 2, "frequency_cm-1": 43, "speed_km_per_s": 6.0, "lifetime_ps": 14, "percent_of_heat": 1.7}, {"branch": 3, "at": "q = (1/5, 1/17, −1/9)", "equivalent_wavevectors": 4, "frequency_cm-1": 51, "speed_km_per_s": 5.5, "lifetime_ps": 8.8, "percent_of_heat": 1.5}, {"branch": 3, "at": "q = (1/5, 0, −1/9)", "equivalent_wavevectors": 2, "frequency_cm-1": 40, "speed_km_per_s": 5.7, "lifetime_ps": 13, "percent_of_heat": 1.4}, {"branch": 2, "at": "q = (1/5, 1/17, −1/9)", "equivalent_wavevectors": 4, "frequency_cm-1": 36, "speed_km_per_s": 3.9, "lifetime_ps": 14, "percent_of_heat": 1.2}], "heat_capacity_weighted_anharmonic_linewidth_percent_of_frequency": 3.4, "cubic_forces_at_classical_thermal_displacements_percent_of_harmonic": 23, "four_phonon_percent_of_heat_carrying_phonons_scattering": 11, "tunnelling_percent_of_conductivity": 8}, "structure": {"cell": {"a": 12.468, "b": 3.445, "c": 5.898, "beta": 116.99}, "sites": [["Ni", "2a", 0, 0, 0], ["Cr", "4i", 0.262, 0, 0.2818], ["S", "4i", 0.1208, 0, 0.4474], ["S", "4i", 0.3656, 0, 0.0214]], "relaxed_in": "r²SCAN", "starting_structure": "a measured one from the Crystallography Open Database"}, "ground_state": {"method": "r²SCAN", "program": "dft", "energy_above_hull_meV_per_atom": 10, "magnetic_order": "antiferromagnetic", "kind_of_order_is_decided_in_this_method": false}, "notes_on_the_results": {"notes": ["The direction of the lowest principal value lies 2° from a.", "The conductivity would be 13% higher without four-phonon scattering, and 1% lower in the relaxation-time approximation.", "Our own correction for the longest sound waves, which phono3py's mesh samples poorly, gives 10% of the conductivity.", "Tunnelling isn't calculated again for the mean values without four-phonon scattering, with one isotope of each element and in grains, but is held at 0.24 W/(m K).", "By the fitted force constants, the lowest optical mode at Γ is 127 cm⁻¹, moving the atoms mostly along b, with 75% of its kinetic energy on Ni and 19% on Cr; and the lowest mode of the waves that double the cell, at the zone-boundary point q = (1, 0, 0), is 74 cm⁻¹, moving the atoms mostly along b, with 58% of its kinetic energy on Cr and 42% on S (29% on S1 and 14% on S2).", "A separate calculation of its harmonic spectrum, by frozen waves, found no imaginary mode at its own wavevectors.", "The remaining notes are on the crystal's structure and ground state.", "The crystal lies 10 meV per atom above another structure of this formula, one from our own calculations in space group I4_1md.", "The magnetic order is undecided, since the lowest states are too close to rank with confidence."]}, "run_times": {"this_property": ["Drawing of randomly displaced supercells: 2 s on 4 vCPUs (AMD EPYC).", "r²SCAN single point, 104 runs (spin-polarised): from 42 s (42 atoms, 3×3×3 k-mesh) to 3.7 min (70 atoms, 3×3×3 k-mesh) on 16 vCPUs, summing to 2.8 h.", "PBEsol+U single point (14 atoms, 48 k-points, spin-polarised): 10 s on 4 vCPUs (AMD EPYC).", "PBEsol+U single point, 2 runs (14 atoms, spin-polarised): 10 s (225 k-points) and 14 s (288 k-points) on 16 vCPUs (AMD EPYC).", "PBEsol+U relaxation (14 atoms, 120 k-points, spin-polarised, 5 steps): 21 s on 16 vCPUs (AMD EPYC).", "PBEsol+U single point with band energies, 5 runs (14 atoms, 225 k-points, spin-polarised): from 7 s (bands at 6 k-points) to 26 s (bands at 168 k-points) on 16 vCPUs (AMD EPYC), summing to 65 s.", "PBEsol+U DFPT permittivity and Born charges with their ground state (14 atoms, 225 k-points, 1,200-point k-mesh for the field's response in a reduced basis, spin-polarised): 11 min on 32 vCPUs (Intel Xeon).", "phono3py and FourPhonon, phonon Boltzmann transport with three-phonon scattering and randomly sampled four-phonon processes, after a fit of force constants to given forces (7 atoms, 1,530 three-phonon q-points): 5.4 min on 16 vCPUs (Intel Xeon).", "Together these used 53 vCPU-hours."]}}